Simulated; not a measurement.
{"formula": "Rb2K3US6", "space_group": "C2/m", "property": "band gap", "method": {"name": "HSE06, without phonons or spin–orbit coupling", "program": "dft", "known_error": "We have no test on such magnets, and in our tests on 44 magnetic insulators of 3d metals HSE06 missed the measured gap by 0.7 eV on average."}, "notes": ["The least direct gap is taken within one spin.", "Spin–orbit coupling, which is left out, splits the 5f bands of uranium, and may change this gap markedly.", "HSE06 with spin–orbit coupling isn't set up here for magnets.", "Coordinates of k are in the reciprocal axes of the conventional cell.", "The remaining notes are on the crystal's structure and ground state.", "r²SCAN+rVV10 can give a metal moments that are too large, or that the real one lacks, and can choose the wrong order."], "structure": {"cell": {"a": 7.916, "b": 13.445, "c": 7.36, "beta": 111.62}, "sites": [["Rb", "4g", 0, 0.1642, 0], ["K", "2c", 0, 0, 0.5], ["K", "4h", 0, 0.3191, 0.5], ["U", "2b", 0, 0.5, 0], ["S", "4i", 0.3148, 0, 0.2194], ["S", "8j", 0.2071, 0.3645, 0.2177]], "relaxed_in": "r²SCAN+rVV10", "starting_structure": "a calculated one from the Alexandria database"}, "values": {"band_gap_eV": 0.14, "gap_type": "indirect", "valence_top_at": "zone-boundary point k = (0, 1, 0.5)", "conduction_bottom_at": "Γ", "least_direct_gap_eV": 0.32, "least_direct_gap_at": "zone-boundary point k = (0, 1, 0)", "band_gap_with_spin_orbit_eV": null, "sizes_of_the_largest_moments_within_atomic_spheres_μB": {"U": 0.27, "S": 0.24}}, "ground_state": {"method": "r²SCAN+rVV10", "program": "dft", "energy_above_hull_meV_per_atom": 87, "band_gap_eV": 0.0, "band_gap_with_spin_orbit_eV": 0.0, "magnetic_order": "ferromagnetic"}, "notes_on_the_results": {"notes": ["Both edges belong to the minority spin.", "The remaining notes are on the crystal's structure and ground state.", "The ground state's Fermi level lies about 0.2 eV below a gap of about 1.1 eV, with 1 hole between them for every 12 atoms."]}, "run_times": {"this_property": ["HSE06 single point with band energies, 2 runs (12 atoms, 40 k-points, spin-polarised): 8.2 min (bands at 9 k-points) and 8.4 min (bands at 5 k-points) on 16 vCPUs (Intel Xeon).", "PBEsol+U single point, 4 runs (12 atoms, 8 k-points, spin-polarised): 19 to 28 s each on 4 vCPUs (Intel Xeon), summing to 94 s.", "PBEsol+U search for the lowest filling of the orbitals (12 atoms, 8 k-points, spin-polarised, light settings): 49 s on 4 vCPUs (Intel Xeon).", "HSE06 single point (12 atoms, 40 k-points, spin-polarised): 7.3 min on 16 vCPUs (Intel Xeon).", "Together these used 6.5 vCPU-hours."]}}